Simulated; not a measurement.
{"formula": "Ge5Se4S", "space_group": "C2/m", "property": "electric field gradients and quadrupole couplings", "method": {"name": "r²SCAN", "program": "dft", "known_error": "These runs use's own PAW data, which differ from the ground state's."}, "notes": ["The gradients are for atoms at rest. Vzz is the tensor's principal value of largest size. A coupling is the size of eQVzz/h, for the isotope's tabulated quadrupole moment Q (Stone, IAEA, INDC(NDS)-0833, 2021). A site's number counts its element's sites in the structure's order."], "caution": "The crystal's structure or ground state is in some doubt; see the notes after the results.", "structure": {"cell": {"a": 13.07, "b": 3.947, "c": 9.663, "beta": 119.5}, "sites": [["Ge", "2a", 0, 0, 0], ["Ge", "4i", 0.1965, 0, 0.7944], ["Ge", "4i", 0.4025, 0, 0.5953], ["Se", "4i", 0.1983, 0, 0.3027], ["Se", "4i", 0.3979, 0, 0.0983], ["S", "2c", 0, 0, 0.5]], "relaxed_in": "r²SCAN", "starting_structure": "a calculated one from the Alexandria database"}, "values": {"sites": {"Ge1": {"Vzz_1e21_V_per_m2": -0.11, "asymmetry": 0.23, "isotope": "73Ge", "quadrupole_coupling_size_MHz": 0.521, "highest_NQR_line_MHz": 0.087}, "Ge2": {"Vzz_1e21_V_per_m2": 1.37, "asymmetry": 0.06, "isotope": "73Ge", "quadrupole_coupling_size_MHz": 6.47, "highest_NQR_line_MHz": 1.08}, "Ge3": {"Vzz_1e21_V_per_m2": -1.42, "asymmetry": 0.05, "isotope": "73Ge", "quadrupole_coupling_size_MHz": 6.74, "highest_NQR_line_MHz": 1.12}, "Se1": {"Vzz_1e21_V_per_m2": 1.74, "asymmetry": 0.42}, "Se2": {"Vzz_1e21_V_per_m2": -1.88, "asymmetry": 0.4}, "S": {"Vzz_1e21_V_per_m2": -0.89, "asymmetry": 0.59, "Vzz_axis": "at 84° to its shortest bond (to Ge)", "isotope": "33S", "quadrupole_coupling_size_MHz": 1.5, "highest_NQR_line_MHz": 0.791}}}, "ground_state": {"method": "r²SCAN", "program": "dft", "energy_above_hull_meV_per_atom": 120, "magnetic_order": "none"}, "notes_on_the_results": {"notes": ["By Löwdin's projections in the DFT code, S's p orbital along the axis of Vzz holds 1.50 electrons, and the two across it 1.48 each on average. These counts move charge from anions to cations, so they compare only between sites with like neighbours, and to about 0.03 electron. In our tests an imbalance of under 0.2 electron followed the gradient poorly.", "At Ge1, Ge2, Ge3, Se1 and Se2, a coarser mesh of k-points may change the gradient by up to a quarter, or by 0.04 × 10²¹ V/m² where it is small.", "The remaining notes are on the crystal's structure and ground state.", "The ground state's bands, in r²SCAN, touch or overlap only slightly, and that functional can close a real gap."]}, "run_times": {"this_property": ["r²SCAN single point with electric field gradients (10 atoms, 2,100 k-points): 1.7 min on 16 vCPUs (Intel Xeon).", "r²SCAN single point with electric field gradients on a coarser k-mesh as a check (10 atoms, 864 k-points): 4.0 min on 4 vCPUs (Intel Xeon).", "r²SCAN single point (10 atoms, 200 k-points): 14 s on 4 vCPUs (AMD EPYC).", "Together these used 44 vCPU-minutes."]}}